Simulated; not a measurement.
{"formula": "Sr2CoSi2O7", "space_group": "P-42_1m", "property": "dielectric response", "method": {"name": "r²SCAN+U (U = 2.3 eV on Co) finite displacements for the vibrations and the Born charges, by forces and Berry phases, and HSE06 perturbation theory for the electronic permittivity, at 0 K, in its magnetic order", "program": "dft", "known_error": "In our tests of this method on magnetic insulators in which HSE06 gave a value, most of them with a U, the electronic permittivity was typically 5% from the measured one (12 crystals, whose mean errors reached 10%), and the static one typically 7% (15, many measured at room temperature, whose mean errors reached 21%)."}, "notes": ["Perturbation theory here doesn't take r²SCAN with spin, so the electronic permittivity is HSE06's, on the same structure.", "The indices and the reflectance, at normal incidence, hold well below the gap and above the vibrations, and the polarisability is by Clausius and Mossotti's relation. A single permittivity is a mean over directions, and the single index and the reflectance follow from the mean electronic permittivity. The principal indices are listed lowest first, and the birefringence is their spread.", "Tensors have x along a and y in the plane of a and b, and a Born tensor is that of the atom at its site's listed position, with a row for each direction of the field. An element's sites are numbered in the structure's order.", "The listed frequencies are harmonic, at Γ and transverse, with each degenerate set given once. Stability away from Γ wasn't calculated.", "The static permittivity is for a cell that keeps its shape, so it leaves out any part from a piezoelectric strain.", "The remaining notes are on the crystal's structure and ground state.", "In our tests on oxides, the gap in r²SCAN with a U missed measured ones by 0.5 eV on average, and was about as often too wide as too narrow.", "r²SCAN+U can choose the wrong magnetic order, or give one to a crystal that really has none."], "values": {"static_permittivity": 8.26, "electronic_permittivity": 2.8, "ionic_permittivity": 5.46, "refractive_index": 1.67, "principal_refractive_indices": [1.659, 1.682, 1.682], "birefringence": 0.023, "reflectance_below_the_gap": 0.064, "electronic_polarisability_Å3_per_formula_unit": 14.9, "static_permittivity_tensor": [[9.02, 0, 0], [0, 9.02, 0], [0, 0, 6.75]], "electronic_permittivity_tensor": [[2.83, 0, 0], [0, 2.83, 0], [0, 0, 2.75]], "born_charges_e": [{"site": "Sr", "mean": 2.47, "tensor": [[2.4, 0.19, -0.09], [0.19, 2.4, -0.09], [-0.1, -0.1, 2.6]]}, {"site": "Co", "mean": 2.08, "tensor": [[2.39, 0.01, 0], [-0.01, 2.39, 0], [0, 0, 1.46]]}, {"site": "Si", "mean": 2.95, "tensor": [[3.0, -0.03, -0.04], [-0.03, 3.0, -0.04], [0.01, 0.01, 2.85]]}, {"site": "O1", "mean": -1.97, "tensor": [[-2.18, 0.8, 0], [0.8, -2.18, 0], [0, 0, -1.56]]}, {"site": "O2", "mean": -1.78, "tensor": [[-1.56, -0.08, -0.04], [-0.08, -1.56, -0.04], [0, 0, -2.22]]}, {"site": "O3", "mean": -1.85, "tensor": [[-1.67, -0.3, 0.08], [-0.34, -2.27, -0.06], [0.07, 0.03, -1.59]]}], "infrared_active_frequencies_cm-1": [83, 120, 128, 141, 152, 176, 180, 193, 205, 233, 260, 268, 311, 331, 349, 440, 468, 472, 529, 572, 593, 662, 827, 895, 896, 969, 996, 1010], "permittivity_that_each_adds": [0.17, 0.35, 0.99, 0.48, 0.48, 0.16, 0.0, 0.06, 0.64, 0.59, 0.01, 0.2, 0.04, 0.07, 0.0, 0.5, 0.02, 0.1, 0.0, 0.0, 0.1, 0.01, 0.1, 0.2, 0.01, 0.04, 0.12, 0.02], "other_optical_frequencies_cm-1": [72, 99, 112, 135, 150, 153, 169, 198, 241, 247, 260, 302, 428, 442, 451, 468, 474, 594, 647, 894, 899, 975, 999], "highest_polar_longitudinal_frequency_cm-1": 1070}, "measured": ["Measured: refractive index 1.6766 (at 589 nm, greatest principal value).", "Measured: refractive index 1.6487 (at 589 nm, middle principal value).", "Measured: static permittivity 8.9 (polycrystal, microwave measurement)."], "structure": {"cell": {"a": 8.036, "c": 5.165}, "sites": [["Sr", "4e", 0.1658, 0.6658, 0.4934], ["Co", "2a", 0, 0, 0], ["Si", "4e", 0.3618, 0.8618, 0.0548], ["O", "2c", 0, 0.5, 0.8381], ["O", "4e", 0.3602, 0.8602, 0.7449], ["O", "8f", 0.0795, 0.1917, 0.7991]], "relaxed_in": "r²SCAN+U (U = 2.3 eV on Co)", "starting_structure": "a calculated one from the Materials Project"}, "ground_state": {"method": "r²SCAN+U", "program": "dft", "energy_above_hull_meV_per_atom": 0, "magnetic_order": "antiferromagnetic"}, "notes_on_the_results": {"notes": ["Of the 5.46 that the ions add to the mean permittivity, 0.99 comes from the vibration at 128 cm⁻¹ (kinetic energy 60% Sr, 20% O and 11% Co), 0.64 from that at 205 cm⁻¹ (48% Sr and 42% O) and 0.59 from that at 233 cm⁻¹ (37% Sr, 33% O, 17% Si and 13% Co). The lowest vibration that adds 0.1 or more is at 83 cm⁻¹ (48% Sr, 33% O and 12% Co), and adds 0.17. The polar vibrations' mean frequency, weighted by what each adds and taken over inverse squares, is 167 cm⁻¹.", "The lowest optical vibration's kinetic energy is 88% Sr, and the highest one's 74% O and 25% Si.", "For comparison, the crystal was relaxed again and calculated wholly in PBEsol, with a U of 3.32 eV on Co. Its volume there is 1.1% smaller. Its gap on the k-mesh is then 3.22 eV. That gives a mean electronic permittivity of 3.14 and a static one of 9.13, with the lowest vibration at 69 cm⁻¹. That relaxation, and any run in PBEsol with phonons or Berry phases, count in this record's times, but not in its values."]}, "run_times": {"this_property": ["r²SCAN+U finite-difference Γ-point phonons with their ground state (24 atoms, 24 k-points, spin-polarised): 17 min on 4 vCPUs (Intel Xeon 6975P-C).", "r²SCAN+U single point with Berry-phase polarisation, 24 runs (24 atoms, 45 k-points, spin-polarised): 30 s to 3.6 min each on 4 vCPUs, summing to 28 min.", "HSE06 single point (24 atoms, 8 k-points, spin-polarised): 1.9 min on 16 vCPUs (AMD EPYC).", "HSE06 DFPT permittivity and Born charges with their ground state (24 atoms, 8 k-points, further k-points of its own for the field's response, spin-polarised): 6.2 min on 16 vCPUs (Intel Xeon Platinum 8488C).", "PBEsol+U single point, 4 runs (24 atoms, spin-polarised): from 12 s (16 k-points, light settings) to 20 s (24 k-points) on 4 vCPUs (AMD EPYC), summing to 63 s.", "PBEsol+U single point (24 atoms, 175 k-points, spin-polarised): 18 s on 16 vCPUs (AMD EPYC).", "PBEsol+U search for the lowest filling of the orbitals, 2 runs (24 atoms, 8 k-points, spin-polarised, light settings): 11 to 37 s each on 4 vCPUs (AMD EPYC).", "PBEsol+U relaxation (24 atoms, 24 k-points, spin-polarised, 6 steps): 17 s on 16 vCPUs (AMD EPYC).", "PBEsol+U single point with band energies, 2 runs (24 atoms, 175 k-points, spin-polarised): 22 s (bands at 6 k-points) and 36 s (bands at 43 k-points) on 16 vCPUs (AMD EPYC).", "PBEsol+U DFPT Γ-point phonons, permittivity and Born charges with their ground state (24 atoms, 24 k-points, further k-points of its own for the field's response, spin-polarised): 9 s on one H100 GPU.", "Together these used 5.7 vCPU-hours and 9 s of an H100."]}}